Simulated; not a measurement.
{"formula": "GeTaTe6", "space_group": "C2/m", "property": "band gap", "method": {"name": "HSE06, without phonons or spin–orbit coupling, but for the values that name the coupling", "program": "dft", "known_error": "In our tests HSE06 closed several narrow gaps, of up to 0.3 eV, and an optical one of 0.75 eV. A zero can also be false where the real crystal has a lower symmetry."}, "notes": ["The calculation keeps the crystal's symmetry, so it could miss a gap that needs orbitals or charges to order, or atoms to pair."], "values": {"band_gap_eV": 0.0, "band_gap_with_spin_orbit_eV": 0.0}, "structure": {"cell": {"a": 14.087, "b": 3.856, "c": 18.009, "beta": 107.08}, "sites": [["Ge", "4i", 0.2193, 0, 0.4083], ["Ta", "4i", 0.2259, 0, 0.2592], ["Te", "4i", 0.0749, 0, 0.1112], ["Te", "4i", 0.1326, 0, 0.651], ["Te", "4i", 0.1912, 0, 0.8226], ["Te", "4i", 0.3294, 0, 0.9799], ["Te", "4i", 0.3798, 0, 0.5408], ["Te", "4i", 0.4246, 0, 0.7414]], "relaxed_in": "r²SCAN+rVV10", "starting_structure": "a guess, made by putting other elements into another crystal's structure, and relaxing or resizing it with learned potentials"}, "ground_state": {"method": "r²SCAN+rVV10", "program": "dft", "energy_above_hull_meV_per_atom": 16, "band_gap_eV": 0.0, "band_gap_with_spin_orbit_eV": 0.0, "magnetic_order": "none"}, "notes_on_the_results": {"notes": ["When HSE06 is made self-consistent with spin–orbit coupling, there is still no gap."]}, "run_times": {"this_property": ["HSE06 single point with band energies (16 atoms, 40 k-points, bands at 13 k-points): 1.9 min on 32 vCPUs (Intel Xeon).", "HSE06 single point (16 atoms, 40 k-points): 37 s on 32 vCPUs (Intel Xeon).", "r²SCAN+SOC single point with band energies (16 atoms, 60 k-points, with a search for the band edges over many further k-points): 2.5 min on 16 vCPUs (Intel Xeon).", "HSE06+SOC single point with band energies (16 atoms, 40 k-points, bands at 4 k-points): 51 min on 8 vCPUs (Intel Xeon).", "r²SCAN single point (16 atoms, 24 k-points): 26 s on 4 vCPUs (Intel Xeon).", "r²SCAN single point (16 atoms, 216 k-points): 10 s on 16 vCPUs (AMD EPYC).", "r²SCAN single point with band energies (16 atoms, 108 k-points, bands at 144 k-points): 61 s on 16 vCPUs (Intel Xeon).", "Together these used 9.2 vCPU-hours."]}}